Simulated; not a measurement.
{"formula": "Ba2LaSbO6", "space_group": "R-3", "property": "point defect", "of": {"defect": "interstitial H"}, "method": {"name": "r²SCAN supercell at one k-point, searched from several starting structures in PBEsol, relaxed in VASP, given its energies by single points in our DFT code, corrected for its size, and set against HSE06's band edges", "program": "VASP 6.6.1 for the supercells' structures, with our DFT code for their energies, our DFT code for the band edges and the permittivity, and pydefect 0.10.1 for the correction", "known_error": "Hydrogen's levels were 0.07 eV from measured ones on average in eight semiconductors, though in wide gaps it came out deep where a shallow state is also seen; formation energies were 0.5 eV off for Schottky and Frenkel pairs, nearly all in halides, and a like calculation of neutral oxygen vacancies was 0.8 eV off. All those tests but the oxygen vacancies' had VASP's energies for the supercells, and not our DFT code's. The cells weren't relaxed again in our DFT code, which would usually change the energies only slightly."}, "notes": ["Charges from +1 to −1 were calculated, in a supercell of 60 atoms whose images lie 10.5 Å apart. There, at one mean-value k-point, away from Γ, VASP relaxed ten defect structures with PBEsol, and then, with r²SCAN, the best at each charge that the defect held. A relaxation stops, often at its first step in the second functional, once it is predicted to gain under 4 meV more in the first or 8 meV in the second, and that gain is counted. One that runs out of steps may have up to 50 meV left. The size correction (after Kumagai and Oba) uses a static permittivity of 20 to 27 by axis.", "Only its likeliest places were calculated, so a lower one may have been missed. Only the nearest neighbours are listed, so longer bonds may be left out. HSE06 often makes so wide a gap too narrow, by a few tenths of an eV or, in the widest, by over 2 eV, so levels may lie further from one edge or both than is given, and one just inside the true gap may be missed. The edges' error also passes into the formation energies of charged states, and of those with a shallow or localised carrier.", "The remaining notes are on the crystal's structure and ground state.", "The gap in r²SCAN is typically 20 to 30% too narrow, by our tests."], "caution": "Some of these results are doubtful; see the notes after them.", "values": {"host_band_gap_eV": 5.85, "stable_charges": [1, -1], "transition_levels": [{"charges": "+1/-1", "above_valence_band_eV": 3.91, "below_conduction_band_eV": 1.94}], "formation_energy_with_fermi_level_at_valence_band_top_eV": {"+1": -1.74, "0": 3.02, "-1": 6.09}, "formation_energy_with_fermi_level_in_mid_gap_eV": 1.19, "growth_for_these_energies": {"favours_the_defect": "most", "chemical_potentials_from_elements_at_0_K_eV": {"H": -0.71}, "in_equilibrium_with": ["H₂ gas at 1000 K and 1 bar"]}}, "structure": {"cell": {"a": 6.14, "c": 14.852}, "sites": [["Ba", "6c", 0, 0, 0.2517], ["La", "3a", 0, 0, 0], ["Sb", "3b", 0, 0, 0.5], ["O", "18f", 0.031, 0.4669, 0.2441]], "relaxed_in": "r²SCAN", "starting_structure": "a calculated one from the Materials Project"}, "ground_state": {"method": "r²SCAN", "program": "our DFT code", "energy_above_hull_meV_per_atom": 0, "magnetic_order": "none"}, "notes_on_the_results": {"notes": ["Aligned by the mean electrostatic potential, HSE06's valence-band top lies 0.77 eV below r²SCAN's, and its conduction-band bottom 0.24 eV above r²SCAN's, whose gap is 4.85 eV with the supercell's settings. These values leave out spin–orbit coupling, which hardly changes the ground state's gap. Unless it is said below, a deep level stays put while those edges move, so its depth changes by that edge's shift.", "The formation energies and levels are from single points in our DFT code with r²SCAN, at the same k-point, on the structures that VASP relaxed: the perfect cell's and the defect's at charges of +1, 0 and −1. The elements' energies are our DFT code's too, as the chemical potentials are. The structures, the spins and the orbitals that decide which states count are VASP's. So are r²SCAN's own gap and band edges above.", "The level (+1/−1) takes more than one electron at once (negative U), and there the charge 0 lies 0.85 eV higher.", "At a charge of +1, it has 1 O at 0.99 Å. At a charge of −1, it has 1 La at 2.20 Å, 2 Ba at 2.38 Å and 4 O at 2.37 to 2.68 Å, and one O atom has moved 0.7 Å away from it.", "Much of the conduction-band bottom lies on La, whose 4f levels r²SCAN misplaces, so the defect's levels are less sure than usual.", "H₂ is taken as no richer than at 1000 K and 1 bar, and all else is at 0 K. Steam and hydrogen's other gaseous compounds are counted only as solids at 0 K, so in a crystal that hydrogen reduces easily the true formation energy is higher. With the Fermi level less than 1.74 eV above the valence-band top its energy is below zero, so it would form until it had pushed the Fermi level back."]}, "run_times": {"this_property": ["Our DFT code, r²SCAN single point, 5 runs: from 7 s (10 atoms, 4×4×4 k-mesh) to 51 s (61 atoms, 1 k-point, charged cell) on 4 vCPUs, summing to 2.7 min.", "Our DFT code, HSE06 single point with band energies (10 atoms, 3×3×3 k-mesh, bands at 1 k-point): 16 s on 16 vCPUs (AMD EPYC).", "Our DFT code, r²SCAN single point with band energies (10 atoms, 5×5×5 k-mesh, bands at 4 k-points): 10 s on 4 vCPUs (AMD EPYC).", "Our DFT code, r²SCAN DFPT Γ-point phonons, permittivity and Born charges with their ground state (10 atoms, 4×4×4 k-mesh, further k-points of its own for the field's response): 22 s on 16 vCPUs (AMD EPYC).", "pydefect, finite-size charge corrections, 10 runs: 2 to 3 s each on 4 vCPUs (AMD EPYC), summing to 26 s.", "Its runs, timed or not, include those on the perfect crystal, and any on an element, but not those behind its hull of competing phases."]}}